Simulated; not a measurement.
{"formula": "Pd5Au5Al2", "space_group": "C2/m", "property": "Bader charges", "method": {"name": "r²SCAN, with Bader's analysis of the density", "program": "our DFT code", "known_error": "In our tests on over 100 crystals, our DFT code's and VASP's mean charges of an element differed by 0.01 e in the median, and by about 0.3 e at most, in perchlorates, where our DFT code's match a calculation with all the electrons."}, "notes": ["Sites are numbered by element in the order of the structure's list, and are given only where an element's atoms differ by 0.05 e or more.", "A Bader charge is not an oxidation state: in a salt it's usually smaller, and in an alloy it also counts how the atoms share the space.", "Our own script averages the atoms' charges, and gives any maximum of the density on a bond between two like atoms of a non-metal or metalloid to those atoms.", "Electrons between the atoms, as in an electride, count as an atom's unless the density has a maximum there.", "The values leave out spin–orbit coupling."], "structure": {"cell": {"a": 12.287, "b": 4.067, "c": 8.572, "beta": 118.02}, "sites": [["Pd", "2a", 0, 0, 0], ["Pd", "4i", 0.0813, 0, 0.741], ["Pd", "4i", 0.2514, 0, 0.2802], ["Au", "2d", 0, 0.5, 0.5], ["Au", "4i", 0.3326, 0, 0.0028], ["Au", "4i", 0.4083, 0, 0.739], ["Al", "4i", 0.1563, 0, 0.5017]], "relaxed_in": "r²SCAN", "starting_structure": "a calculated one from the Alexandria database"}, "values": {"mean_charges_e": {"Pd": -0.37, "Au": -0.4, "Al": 1.92}, "charges_of_unlike_sites_e": {"Pd1": 0.01, "Pd2": -0.32, "Pd3": -0.61, "Au1": -0.58, "Au2": -0.14, "Au3": -0.58}, "mean_basin_volumes_Å3": {"Pd": 16.8, "Au": 18.5, "Al": 6.4}}, "ground_state": {"method": "r²SCAN", "program": "our DFT code", "energy_above_hull_meV_per_atom": 70, "magnetic_order": "none"}, "run_times": {"this_property": ["Our DFT code, r²SCAN single point with Bader charges (12 atoms, 480 k-points): 34 s on 16 vCPUs (Intel Xeon)."]}}